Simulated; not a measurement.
{"formula": "CsLi2OsBr8", "space_group": "P-1", "property": "refractive index and optical absorption", "method": {"name": "r²SCAN+rVV10 by independent particles, moved to HSE06's gap, without excitons, local fields, phonons or spin–orbit coupling", "program": "dft", "known_error": "We have no test on magnets, and in our tests on 54 other crystals with direct gaps over 1.2 eV, it missed the refractive index measured below the gap by 3% on average."}, "notes": ["In a magnet one shift for all transitions is crude, and those within an ion's own shell, which colour many such crystals, are missing. If p, d or f levels of Os form a band edge, spin–orbit coupling mixes them, which can brighten a weak or forbidden transition, though not one that parity forbids, and can shrink the spread between polarisations.", "Spin–orbit coupling, which is left out, may change the gap and this spectrum.", "The onsets share the error of HSE06's gap. In our one test on a magnet of a 4d or 5d metal HSE06's gap was about 2 eV wider than the measured one, and in 44 magnetic insulators of 3d metals it missed by 0.7 eV on average.", "The remaining notes are on the crystal's structure and ground state.", "Without a U, the gap in r²SCAN+rVV10 of a compound with moments on an open d shell can be several times too narrow.", "With spin–orbit coupling a gap in r²SCAN+rVV10 is usually too narrow, so it needn't be nearer the real one than the gap without.", "The magnetic orders were compared without spin–orbit coupling, which is strong on Os, and can change which is lowest.", "r²SCAN+rVV10 can choose the wrong magnetic order, or give one to a crystal that really has none."], "structure": {"cell": {"a": 6.558, "b": 6.784, "c": 8.286, "alpha": 74.59, "beta": 85.22, "gamma": 83.88}, "sites": [["Cs", "1a", 0, 0, 0], ["Li", "2i", 0.4659, 0.4697, 0.8319], ["Os", "1g", 0, 0.5, 0.5], ["Br", "2i", 0.0719, 0.5416, 0.7788], ["Br", "2i", 0.2135, 0.1751, 0.5504], ["Br", "2i", 0.2999, 0.6939, 0.3732], ["Br", "2i", 0.4718, 0.2131, 0.1059]], "relaxed_in": "r²SCAN+rVV10", "starting_structure": "a calculated one from the Alexandria database"}, "values": {"refractive_index_at_long_wavelengths": 2.4, "electronic_permittivity": 5.75, "refractive_index_at_589_nm": 1.69, "refractive_index_at_589_nm_by_polarisation": {"at 24° from a": 1.46, "at 23° from c": 1.65, "at 41° from b": 2.13}, "birefringence_at_long_wavelengths": 0.167, "birefringence_at_589_nm": 0.666, "abbe_number": null, "onset_of_direct_absorption_at_1_per_μm_eV": 1.32, "onset_above_band_gap_eV": 0.01, "onset_of_direct_absorption_at_10_per_μm_eV": 1.48, "direct_absorption_at_589_nm_per_μm": 16, "efficiency_of_an_ideal_solar_cell_0.5_μm_thick_by_direct_absorption_percent": 33.0}, "ground_state": {"method": "r²SCAN+rVV10", "program": "dft", "energy_above_hull_meV_per_atom": 49, "magnetic_order": "antiferromagnetic"}, "notes_on_the_results": {"notes": ["Every transition is moved up by 0.60 eV, which makes the least direct gap 1.31 eV, as in HSE06. That is also its band gap.", "The transition across r²SCAN+rVV10's least direct gap is weak: its Kane energy 2|p|²/m is 0.01 eV, as a mean over polarisations. The first transition at that point whose mean Kane energy is 1 eV or more lies 2.95 eV higher.", "Some polarisation reaches 1 per μm at 1.31 eV, and at 1.40 eV all of them do, a spread of 0.08 eV. The first polarisation lies at 41° from c and the last at 49° from a, 86° apart.", "Up to 8 eV, the mean ε₂, smoothed by 0.1 eV, has peaks of 6.9 at 1.7 eV, 2.4 at 4.4 eV and 3.1 at 6.7 eV.", "Light of 589 nm lies above the direct gap, so the index there is the real part of a complex one, which we haven't tested and which can change fast with the wavelength. The mean index doesn't rise from 656 nm to 486, where it is 2.04 and 1.69, so it has no Abbe number.", "Sunlight (AM1.5G) offers 35.6 mA/cm² above the band gap of 1.31 eV, of which a film 500 nm thick on a mirror, with no reflection at its front, absorbs 35.3. With only the radiative loss of a perfect absorber with that gap, a film's efficiency would be 33.0%."]}, "run_times": {"this_property": ["HSE06 single point with band energies (24 atoms, 12 k-points, bands at 9 k-points, spin-polarised): 1.8 min on 32 vCPUs (Intel Xeon).", "r²SCAN+rVV10 single point with independent-particle optics (24 atoms, 60 k-points, 221 bands, k·p interpolation between the k-points, spin-polarised): 3.2 min on 16 vCPUs (Intel Xeon).", "r²SCAN+rVV10 single point with independent-particle optics (24 atoms, 60 k-points, 1 k-point for the optics, 48 empty bands, spin-polarised): 2.8 min on 16 vCPUs (Intel Xeon).", "Together these used 2.5 vCPU-hours."]}}